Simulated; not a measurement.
{"formula": "AgSc(CO3)2", "space_group": "C2/c", "property": "Seebeck coefficient against doping and temperature", "of": {"carriers": "holes"}, "method": {"name": "Boltzmann equation at a constant relaxation time, on r²SCAN's bands with spin–orbit coupling", "program": "The DFT code and BoltzTraP2 26.3.1", "known_error": "In our only tests with gaps over 1 eV in r²SCAN, on three oxides and TiCoSb, whose gaps reach 2.2 eV, it fell short of all 14 measured coefficients, typically by a third."}, "notes": ["BoltzTraP2 interpolated the bands from 184 k-points that symmetry leaves distinct, and misses further points near the edges by about 1 meV.", "Each mass is that of one parabolic band with as many holes and the same conductivity or Seebeck coefficient.", "The values without an axis are for grains of all orientations side by side. In so low a symmetry the axes are the conductivity's principal ones, which are found anew at each doping and temperature.", "While one sign of carrier conducts, the coefficient depends on how the relaxation time changes with energy, and not on its length. The second set of values has scattering in proportion to the density of states, which in doped crystals missed measurements by more, nearly always falling short, and sometimes had the wrong sign.", "Doping only moves the Fermi level in the static crystal's bands, which is crude at 10²¹ per cm³. Phonon drag and polarons are left out, and whether the crystal can be so doped or so heated isn't calculated.", "The remaining notes are on the crystal's structure and ground state.", "r²SCAN puts Cu's and Ag's filled d levels too high, so such a compound's gap is typically 0.8 to 1.5 eV too narrow, and can close."], "caution": "Some of these results are doubtful; see the notes after them.", "values": {"net_doping_per_cm3": [1e+18, 1e+19, 1e+20, 1e+21], "seebeck_coefficient_microvolt_per_K": {"300 K": [798, 599, 400, 199], "600 K": [829, 630, 432, 231], "900 K": [844, 645, 447, 246]}, "seebeck_coefficient_with_scattering_by_density_of_states_microvolt_per_K": {"300 K": [799, 601, 404, 212], "600 K": [862, 664, 466, 268], "900 K": [889, 690, 492, 293]}, "seebeck_coefficient_by_axis_microvolt_per_K": {"best conducting": {"300 K": [790, 592, 393, 191], "600 K": [817, 618, 419, 217], "900 K": [831, 633, 434, 232]}, "second": {"300 K": [807, 608, 410, 209], "600 K": [843, 645, 446, 246], "900 K": [856, 658, 459, 258]}, "third": {"300 K": [819, 620, 422, 222], "600 K": [854, 656, 457, 257], "900 K": [866, 668, 469, 268]}}, "conductivity_over_relaxation_time_1e18_per_ohm_m_s": {"300 K": [0.002, 0.02, 0.19, 1.8], "600 K": [0.0013, 0.013, 0.13, 1.2], "900 K": [0.00096, 0.0096, 0.096, 0.91]}, "conductivity_over_relaxation_time_by_axis_1e18_per_ohm_m_s": {"best conducting": {"300 K": [0.0038, 0.038, 0.38, 3.5], "600 K": [0.0023, 0.023, 0.23, 2.1], "900 K": [0.0016, 0.016, 0.16, 1.5]}, "second": {"300 K": [0.0013, 0.013, 0.13, 1.2], "600 K": [0.00092, 0.0092, 0.092, 0.88], "900 K": [0.00074, 0.0074, 0.073, 0.71]}, "third": {"300 K": [0.00077, 0.0077, 0.076, 0.74], "600 K": [0.00061, 0.0061, 0.061, 0.59], "900 K": [0.00051, 0.0051, 0.051, 0.5]}}, "fermi_level_below_the_valence_band_top_eV": {"300 K": [-0.19, -0.14, -0.07, -0.01], "600 K": [-0.43, -0.31, -0.19, -0.07], "900 K": [-0.67, -0.49, -0.32, -0.13]}, "conductivity_mass_in_electron_masses": {"300 K": [14, 14, 14, 16], "600 K": [22, 22, 22, 23], "900 K": [29, 29, 29, 31]}, "seebeck_mass_in_electron_masses": {"300 K": [11, 11, 10, 9.5], "600 K": [6.7, 6.7, 6.7, 6.2], "900 K": [5.0, 5.0, 5.0, 4.7]}, "highest_power_factor_over_relaxation_time_1e10_W_per_m_K2_s": {"300 K": 7.2, "600 K": 6.4, "900 K": 5.5}, "doping_at_that_power_factor_per_cm3": {"300 K": 1e+21, "600 K": 1e+21, "900 K": 1e+21}, "seebeck_coefficient_at_that_power_factor_microvolt_per_K": {"300 K": 199, "600 K": 231, "900 K": 246}, "gap_of_these_bands_eV": 3.53}, "structure": {"cell": {"a": 9.02, "b": 8.055, "c": 6.825, "beta": 117.05}, "sites": [["Ag", "4e", 0, 0.0725, 0.25], ["Sc", "4e", 0, 0.5793, 0.25], ["C", "8f", 0.2346, 0.357, 0.2672], ["O", "8f", 0.0846, 0.3755, 0.1069], ["O", "8f", 0.1589, 0.2325, 0.7514], ["O", "8f", 0.2388, 0.0584, 0.5602]], "relaxed_in": "r²SCAN", "starting_structure": "a calculated one from the Alexandria database"}, "ground_state": {"method": "r²SCAN", "program": "dft", "energy_above_hull_meV_per_atom": 34, "magnetic_order": "none"}, "notes_on_the_results": {"notes": ["The holes are so heavy that they may hop rather than move in bands, which the calculation assumes.", "The bands have a gap of 3.53 eV, against a gap of 3.56 eV without spin–orbit coupling.", "Within 0.3 eV of their top, the valence bands have maxima at Γ (one valley) and at the zone-boundary point k = (0, 0, 0.5) (one valley, 0.10 eV lower). Here k is in the reciprocal axes of the conventional cell. Valleys with a barrier of under 15 meV between them count as one.", "The highest power factor is sought among the dopings of 10¹⁷ to 10²¹ per cm³ that give the coefficient the carriers' own sign, and leave the Fermi level within 0.5 eV of the gap. At 300, 600 and 900 K it is still rising at one of those limits.", "The remaining notes are on the crystal's structure and ground state.", "The crystal lies 34 meV per atom above another structure of this formula, one from our own calculations in space group R-3."]}, "run_times": {"this_property": ["r²SCAN+SOC single point with band energies, 3 runs (20 atoms, 45 k-points): from 8 s (bands at 5 k-points) to 42 s (bands at 161 k-points) on 16 vCPUs (AMD EPYC), summing to 67 s.", "BoltzTraP2, band interpolation and Boltzmann transport (20 atoms, 13 bands, 184 irreducible k-points): 8 s on 4 vCPUs (AMD EPYC).", "BoltzTraP2, band interpolation and search for valleys (20 atoms, 13 bands, 184 irreducible k-points): 3 s on 4 vCPUs (AMD EPYC).", "Together these used 19 vCPU-minutes."]}}